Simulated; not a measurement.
{"title": "Solution and diffusion of C in amorphous Ru₃₇Ta₃₇N₂₆", "host": "amorphous Ru₃₇Ta₃₇N₂₆", "guest": "C", "method": "Plane-wave PAW DFT in VASP 6.6.1, as means over periodic cells of 100 to 120 atoms that learned potentials quenched. The learned potential PET-MAD-S 1.6 mapped the guest's sites and hops. r²SCAN chose among them, and relaxed the lowest site and the highest saddle. PBEsol and RPBE are single points on those structures, scaled to their own volumes of the host, and may themselves prefer others. The searches, relaxations and vibrations used 400 eV, the k-point (¼, ¼, ¼), Gaussian smearing of 0.15 eV and, for most elements, cheaper PAW files. The final single points used 500 eV, a shifted 2×2×2 mesh and smearing of 0.1 eV, extrapolated to none, with the files C_GW_new, N_GW_new, Ru_pv, Ta_pv. Atoms were moved without spin. r²SCAN's final run was repeated from starting moments for the glass alone, and for another structure if that or a rough test of its own gained over 0.01 eV. The lower counts, and the other methods have no spin. r²SCAN favours moments, so a few μB in a cell needn't mean that the real glass is magnetic. The potential's own forces on the glass alone were subtracted from it, and we added weak springs against the glass's rearrangements, which it puts too low. Sites and tops were ranked by DFT's single points, less the potential's estimate of their further relaxation, and it also chose the steps of DFT's relaxations. The highest saddle was converged on DFT's forces, has a negative curvature along its mode, and was relaxed to both sides. The energies of the other sites and tops are r²SCAN's single points at structures that the potential relaxed, and so are too high, and can lie over the converged saddle. The chain's neighbours and jumps are all the potential's, and its sample of places is spread evenly over the potential's ranking.", "lab_check": "This sort of case hasn't been checked against measurements. For H in metallic glasses, the same calculation mostly gave barriers that were too high, by 30 to 80%, and too low a D.", "known_errors": "Six cells with H, O or F were repeated in r²SCAN in four ways: on a 3×3×3 mesh, at 600 eV with more exact PAW files, relaxed on the final settings, and in a second program (our DFT code). The activation energy of diffusion moved by at most 0.08 eV or 6%, and the solution energy by at most 0.03 eV or 14% for H, and 0.11 eV or 3% for O and F. The search can err by more. A harder map, from another seed, changed neither energy in three cells with H. In six with O or F it left the solution energy alone, and changed the activation energy by −7 to +3%, or once by −13% through a fall of the glass's own. In three with Cl it moved the solution energy by −0.9 to +0.2 eV (up to 70%), and the activation energy by −8 to +39%. Relaxing four more sites in DFT gave a lower total energy in 2 of 12 cells with O or F, by 8 and 24% of the activation energy, perhaps through falls of the glass's own. No other guest had these tests. They came before a further search, with the guest in each host atom's place, which a cell names if it had it. Between the cells of one glass, the activation energy of diffusion has a standard deviation of about 15%. The solution energy's is 0.06 eV for H in alloys and 0.2 eV in nitrides and carbides (of a typical 0.4 eV), 0.2 to 0.3 eV for N, O and F (about 10%), 0.3 to 0.4 eV for B, C and Cl (35 to 50%), and 0.2, 0.45 and 0.7 eV for He, S and Ar (about 20%). Br's is 0.7 eV, as large as its typical value. A smaller difference between two hosts may be chance.", "the_host": {"cells": "3 periodic cells with no surface, chosen from four or five for a low energy and no strong Bragg peak, though so small a cell can be partly ordered or demixed. Learned potentials quenched them from the melt (NEP89, under 1 GPa, at about 40 and 100 K/ps), with springs to keep hot anions from pairing. The learned PET-MAD-S 1.6 annealed each briefly and kept whichever of 540 or more local disturbances, swaps of unlike atoms among them, lowered it, and r²SCAN relaxed it to about zero stress, in our DFT code, which also gave its density and modulus. Such a glass can still settle further, and a deposited film can be more porous, less pure or crystalline.", "atoms_in_a_cell": {"N": 28, "Ru": 40, "Ta": 40}, "density_g_cm3": 13.24, "rough_bulk_modulus_GPa": 230.0}, "definitions": "The guest is one added, neutral atom in a cell of fixed size. No atom is taken out, so a slow reaction with the film could end lower. Its solution energy is that of the lowest site found, over the glass and one atom's share of diamond, in the same method. The activation energy of permeation is that of the highest saddle on the lowest chain of hops found that repeats without end, in whichever direction is easiest, from the same zero, and can be negative. That of diffusion is the difference of the two. Both are for a dilute guest that has found the lowest site, with no pores, surfaces or other guests, and none of the three includes vibrations. A chain restores the glass once in each period, so any easier way that leaves it changed, as by trading places with its atoms, is missed. Sites at which the potential shows that the glass has had a fall of its own aren't used. Where DFT still finds that the glass's moves at the site or the saddle lower it without the guest, that energy counts from the lower glass. The guest's own damage can hide such a fall, and none is taken out of the total energies of the chain and the other places. Vibrations are the guest's own, harmonic, with the host held, and at the saddle the two highest count. All three can be real there, since the unstable mode also moves the host. A zero-point term is to be added to its energy. D can be off by several orders of magnitude, and by most when cold. It's the chain's mean squared jump times the quantum harmonic rate from the lowest site over the highest saddle, with no tunnelling, no other sites filled and no other saddles. Its mean over the cells is geometric. A partial volume comes from the rise in pressure and the host's rough bulk modulus, and so does the estimated change at a relaxed volume, which isn't included in any value. Neighbours are at most 15% farther than the nearest atom, or 28% once each distance is divided by the sum of the two covalent radii. atoms_near gives the x, y and z from the guest, in Å, of the atoms within 3.4 Å. Charges are Bader's.", "means_over_the_cells": {"solution_energy_eV": {"r²SCAN": -0.38, "PBEsol": -0.45, "RPBE": -0.36}, "activation_energy_of_permeation_eV": {"r²SCAN": 1.72, "PBEsol": 1.61, "RPBE": 1.56}, "activation_energy_of_diffusion_eV": {"r²SCAN": 2.09, "PBEsol": 2.06, "RPBE": 1.92}, "zero-point_terms_eV": {"r²SCAN": {"activation_energy_of_diffusion": -0.02}}, "log10_of_D_in_m²_per_s": {"25 °C": {"r²SCAN": -41.7, "PBEsol": -41.2, "RPBE": -38.8, "spread": 2.9}, "100 °C": {"r²SCAN": -34.6, "PBEsol": -34.2, "RPBE": -32.3, "spread": 2.3}, "400 °C": {"r²SCAN": -22.0, "PBEsol": -21.8, "RPBE": -20.7, "spread": 1.3}}}, "methods_agree_on_the_sign_of": {"solution_energy": true, "activation_energy_of_permeation": true}, "methods'_spread_as_a_%_of_the_activation_energy_of_diffusion": 8, "by_cell": {"cell 1": {"search": "On the potential, 220 starts, 100 shakes of the lower sites and 394 rough paths gave sites at 143 places over 1 Å apart, and 61 saddles. No saddles were found to join 5 of the paths that were refined, which count by their highest points. In its further search for the lowest site, 934 starts had the guest in a host atom's place, and that atom in a hole beside it.", "solution_energy_eV": {"r²SCAN": -0.23, "PBEsol": -0.35, "RPBE": -0.32}, "activation_energy_of_permeation_eV": {"r²SCAN": 1.92, "PBEsol": 1.89, "RPBE": 1.77}, "activation_energy_of_diffusion_eV": {"r²SCAN": 2.15, "PBEsol": 2.24, "RPBE": 2.08}, "r²SCAN": {"lowest_site": {"neighbours_Å": "Ru 2.05, Ru 2.12, Ta 2.13, Ru 2.16, Ta 2.29, Ta 2.29", "charge_e": -1.38, "cell's_moment_μB": {"with_the_guest": 0.0, "glass_alone": 0.0}, "wavenumbers_per_cm": "411, 536, 719", "partial_volume_Å³": 6.8, "estimated_change_at_a_relaxed_volume_eV": -0.07, "host's_largest_move_Å": "Ta 0.41", "without_the_guest": "the glass relaxes back", "atoms_near": "Ru -1.89 0.26 0.75; Ru 0.08 2.11 -0.16; Ta 1.87 -0.44 0.90; Ru 1.44 0.03 -1.61; Ta -1.20 -0.03 -1.95; Ta -0.48 -2.22 0.28; N -2.27 -1.48 -0.59; Ta 0.18 1.47 2.40; N 1.17 -0.38 2.82; N 1.64 -2.47 0.90; N -0.95 -2.26 2.27"}, "highest_saddle": {"neighbours_Å": "Ru 1.86, Ru 1.87, Ta 2.10, Ru 2.18", "charge_e": -0.97, "cell's_moment_μB": {"with_the_guest": 0.0, "glass_alone": 0.0}, "wavenumbers_per_cm": "248, 455, 871", "partial_volume_Å³": 9.7, "estimated_change_at_a_relaxed_volume_eV": -0.11, "host's_largest_move_Å": "Ru 0.46", "without_the_guest": "the glass relaxes back", "atoms_near": "Ru -1.28 1.31 -0.34; Ru 1.11 -1.26 -0.82; Ta 0.42 0.10 2.05; Ru 1.52 1.47 -0.54; Ta -0.01 0.14 -2.85; Ta -2.67 -1.03 0.21; Ru 3.01 -0.29 0.65; N -1.43 -2.74 0.67; Ta -0.97 -2.76 -1.41; Ru 0.68 -2.97 1.39; N -2.30 -0.59 2.37"}, "total_energies_over_the_lowest_site's_on_the_searches'_settings_eV": {"an_even_sample_of_the_places": [["4 Ru, 2 Ta", 0.7], ["4 Ru, 1 Ta", 0.93], ["3 Ru, 3 Ta", 1.5], ["4 Ru, 2 Ta", 1.96], ["4 Ru, 1 Ta", 1.74], ["3 Ru, 2 Ta", 2.06], ["1 N, 2 Ru, 3 Ta", 2.2], ["1 Ru, 3 Ta", 2.62], ["1 N, 3 Ta", 3.1], ["1 N, 1 Ru, 2 Ta", 4.02]], "one_period_of_the_chain": [{"from": "3 Ru, 3 Ta", "site_eV": 0.26, "jump_Å": 3.1, "through": "3 Ru, 1 Ta", "converged_saddle_eV": 2.16}, {"from": "4 Ru, 2 Ta", "site_eV": 1.0, "jump_Å": 2.5, "through": "2 Ru, 3 Ta", "top_eV": 2.37}, {"from": "4 Ru, 2 Ta", "site_eV": 0.7, "jump_Å": 0.5, "saddle": "none on the potential"}, {"from": "3 Ru, 3 Ta", "site_eV": 0.6, "jump_Å": 3.3, "through": "3 Ru, 2 Ta", "rough_path's_top_eV": 2.24}, {"from": "4 Ru, 1 Ta", "site_eV": 0.87, "jump_Å": 0.2, "through": "4 Ru, 1 Ta", "top_eV": 1.02}, {"from": "4 Ru, 1 Ta", "site_eV": 0.93, "jump_Å": 1.4, "through": "4 Ru", "top_eV": 1.52}, {"from": "6 Ru", "site_eV": 1.02, "jump_Å": 1.3, "through": "5 Ru, 1 Ta", "top_eV": 0.99}, {"from": "5 Ru, 1 Ta", "site_eV": 0.51, "jump_Å": 1.4, "through": "4 Ru, 1 Ta", "top_eV": 0.78}, {"from": "5 Ru, 1 Ta", "site_eV": 0.29, "jump_Å": 1.6, "through": "3 Ru, 2 Ta", "top_eV": 1.35}, {"from": "4 Ru, 2 Ta", "site_eV": 1.35, "jump_Å": 0.8, "saddle": "none on the potential"}, {"from": "3 Ru, 3 Ta", "site_eV": 1.17, "jump_Å": 1.5, "through": "2 Ru, 3 Ta", "top_eV": 1.45}]}}}, "cell 2": {"search": "On the potential, 220 starts, 100 shakes of the lower sites and 216 rough paths gave sites at 140 places over 1 Å apart, and 59 saddles. No saddles were found to join 4 of the paths that were refined, which count by their highest points. In its further search for the lowest site, 945 starts had the guest in a host atom's place, and that atom in a hole beside it.", "solution_energy_eV": {"r²SCAN": -0.52, "PBEsol": -0.68, "RPBE": -0.49}, "activation_energy_of_permeation_eV": {"r²SCAN": 1.65, "PBEsol": 1.47, "RPBE": 1.51}, "activation_energy_of_diffusion_eV": {"r²SCAN": 2.17, "PBEsol": 2.15, "RPBE": 2.0}, "r²SCAN": {"lowest_site": {"neighbours_Å": "Ta 2.08, Ru 2.08, Ru 2.10, Ru 2.11, Ta 2.24, Ta 2.28", "charge_e": -1.35, "cell's_moment_μB": {"with_the_guest": 0.0, "glass_alone": 0.0}, "wavenumbers_per_cm": "487, 595, 658", "partial_volume_Å³": 2.6, "estimated_change_at_a_relaxed_volume_eV": -0.02, "host's_largest_move_Å": "Ta 0.49", "without_the_guest": "the glass relaxes back", "atoms_near": "Ta 0.17 -2.07 0.14; Ru -0.28 1.02 -1.79; Ru 0.27 0.03 2.09; Ru 2.06 0.46 -0.01; Ta -2.16 -0.53 -0.30; Ta -0.66 2.04 0.78; N 1.07 -2.43 -1.66; N -2.74 1.38 0.62; Ru -0.72 -1.64 -2.59; Ta 1.71 -0.57 -2.58; N -1.99 -2.52 0.32"}, "highest_saddle": {"neighbours_Å": "Ru 1.85, Ru 1.87, Ta 2.30, Ta 2.50, Ta 2.51", "charge_e": -1.05, "cell's_moment_μB": {"with_the_guest": 0.0, "glass_alone": 0.0}, "wavenumbers_per_cm": "100i, 393, 928", "partial_volume_Å³": 8.0, "estimated_change_at_a_relaxed_volume_eV": -0.08, "host's_largest_move_Å": "Ru 0.35", "without_the_guest": "the glass relaxes back", "atoms_near": "Ru 1.55 -0.35 0.94; Ru -1.42 0.39 -1.15; Ta 0.77 -1.19 -1.81; Ta -1.61 1.27 1.43; Ta -0.64 -2.25 0.92; Ru -0.57 -0.54 2.80; N -0.22 2.80 1.02; Ta -0.44 2.83 -0.93; N 0.04 -3.07 -0.86; Ta 2.64 1.39 -1.13; Ta 1.64 2.06 1.81; Ru -1.70 -2.26 -1.87"}, "total_energies_over_the_lowest_site's_on_the_searches'_settings_eV": {"an_even_sample_of_the_places": [["2 Ru, 4 Ta", 0.91], ["5 Ru, 1 Ta", 1.57], ["5 Ru, 1 Ta", 1.75], ["2 Ru, 4 Ta", 1.73], ["4 Ru, 2 Ta", 2.02], ["1 N, 1 Ru, 4 Ta", 2.74], ["1 N, 2 Ru, 4 Ta", 3.09], ["1 N, 1 Ru, 4 Ta", 3.1], ["1 N, 1 Ru, 3 Ta", 3.31], ["2 N, 4 Ta", 3.79]], "one_period_of_the_chain": [{"from": "2 Ru, 4 Ta", "site_eV": 1.05, "jump_Å": 2.5, "through": "2 Ru, 3 Ta", "converged_saddle_eV": 2.13}, {"from": "3 Ru, 3 Ta", "site_eV": 0.19, "jump_Å": 2.3, "through": "2 Ru, 3 Ta", "top_eV": 1.89}, {"from": "4 Ru, 2 Ta", "site_eV": 1.39, "jump_Å": 1.3, "through": "3 Ru, 2 Ta", "top_eV": 1.93}, {"from": "4 Ru, 2 Ta", "site_eV": 1.87, "jump_Å": 1.1, "through": "4 Ru, 1 Ta", "top_eV": 2.11}, {"from": "4 Ru, 2 Ta", "site_eV": 1.97, "jump_Å": 1.4, "through": "3 Ru, 2 Ta", "top_eV": 1.89}, {"from": "3 Ru, 3 Ta", "site_eV": 1.01, "jump_Å": 1.8, "through": "3 Ru, 2 Ta", "top_eV": 1.35}, {"from": "3 Ru, 2 Ta", "site_eV": 1.11, "jump_Å": 2.6, "through": "2 Ru, 3 Ta", "rough_path's_top_eV": 2.13}, {"from": "2 Ru, 2 Ta", "site_eV": 1.46, "jump_Å": 1.0, "saddle": "none on the potential"}, {"from": "2 Ru, 3 Ta", "site_eV": 2.09, "jump_Å": 1.2, "through": "2 Ru, 3 Ta", "top_eV": 2.19}, {"from": "3 Ru, 3 Ta", "site_eV": 2.06, "jump_Å": 2.0, "through": "2 Ru, 3 Ta", "rough_path's_top_eV": 2.22}, {"from": "2 Ru, 3 Ta", "site_eV": 1.18, "jump_Å": 2.0, "through": "1 Ru, 4 Ta", "top_eV": 1.58}, {"from": "3 Ru, 3 Ta", "site_eV": 0.73, "jump_Å": 1.4, "through": "4 Ru, 2 Ta", "top_eV": 1.6}, {"from": "4 Ru, 2 Ta", "site_eV": 1.18, "jump_Å": 2.2, "through": "2 Ru, 1 Ta", "top_eV": 2.25}, {"from": "3 Ru, 2 Ta", "site_eV": 1.46, "jump_Å": 0.2, "through": "3 Ru, 2 Ta", "top_eV": 1.62}, {"from": "3 Ru, 2 Ta", "site_eV": 1.42, "jump_Å": 1.2, "through": "3 Ru, 2 Ta", "top_eV": 1.51}, {"from": "2 Ru, 3 Ta", "site_eV": 1.15, "jump_Å": 0.9, "through": "2 Ru, 4 Ta", "top_eV": 1.87}, {"from": "2 Ru, 4 Ta", "site_eV": 1.91, "jump_Å": 0.5, "through": "2 Ru, 4 Ta", "top_eV": 2.07}, {"from": "2 Ru, 4 Ta", "site_eV": 1.73, "jump_Å": 1.7, "through": "2 Ru, 2 Ta", "top_eV": 2.18}, {"from": "4 Ru, 2 Ta", "site_eV": 1.22, "jump_Å": 2.1, "through": "3 Ru, 2 Ta", "top_eV": 1.94}, {"from": "2 Ru, 4 Ta", "site_eV": 0.91, "jump_Å": 0.9, "through": "2 Ru, 3 Ta", "top_eV": 0.86}, {"from": "3 Ru, 3 Ta", "site_eV": 0.86, "jump_Å": 1.5, "through": "2 Ru, 3 Ta", "top_eV": 1.1}, {"from": "2 Ru, 4 Ta", "site_eV": 0.95, "jump_Å": 2.4, "through": "2 Ru, 2 Ta", "top_eV": 1.89}, {"from": "5 Ru, 3 Ta", "site_eV": 0.83, "jump_Å": 2.0, "through": "3 Ru, 2 Ta", "top_eV": 1.74}, {"from": "3 Ru, 2 Ta", "site_eV": 1.44, "jump_Å": 0.4, "saddle": "none on the potential"}, {"from": "3 Ru, 4 Ta", "site_eV": 1.4, "jump_Å": 1.2, "through": "2 Ru, 3 Ta", "top_eV": 1.52}, {"from": "3 Ru, 3 Ta", "site_eV": 1.15, "jump_Å": 0.6, "through": "2 Ru, 3 Ta", "top_eV": 1.12}]}}}, "cell 3": {"search": "On the potential, 220 starts, 100 shakes of the lower sites and 193 rough paths gave sites at 146 places over 1 Å apart, and 42 saddles. No saddles were found to join 1 of the paths that were refined, which count by their highest points. In its further search for the lowest site, 926 starts had the guest in a host atom's place, and that atom in a hole beside it.", "solution_energy_eV": {"r²SCAN": -0.38, "PBEsol": -0.34, "RPBE": -0.28}, "activation_energy_of_permeation_eV": {"r²SCAN": 1.58, "PBEsol": 1.47, "RPBE": 1.41}, "activation_energy_of_diffusion_eV": {"r²SCAN": 1.96, "PBEsol": 1.81, "RPBE": 1.69}, "r²SCAN": {"lowest_site": {"neighbours_Å": "Ru 2.04, Ta 2.15, Ru 2.17, Ta 2.18, Ta 2.20, Ta 2.29", "charge_e": -1.49, "cell's_moment_μB": {"with_the_guest": 0.0, "glass_alone": 0.0}, "wavenumbers_per_cm": "480, 640, 673", "partial_volume_Å³": 4.4, "estimated_change_at_a_relaxed_volume_eV": -0.04, "host's_largest_move_Å": "Ta 0.16", "without_the_guest": "the glass relaxes back", "atoms_near": "Ru -0.56 1.82 -0.75; Ta 1.16 -0.23 -1.79; Ru -1.87 -0.70 -0.85; Ta -1.34 0.41 1.66; Ta 0.05 -2.09 0.70; Ta 1.86 0.49 1.24; N 1.31 -2.24 -1.07; N -2.04 -1.62 1.06; N -0.81 -1.15 -2.57; Ru 0.32 2.47 1.72; Ru 2.14 2.21 -0.53"}, "highest_saddle": {"neighbours_Å": "Ru 1.83, Ru 1.88, Ru 2.02, Ru 2.11", "charge_e": -0.83, "cell's_moment_μB": {"with_the_guest": 0.0, "glass_alone": 0.0}, "wavenumbers_per_cm": "241, 426, 948", "partial_volume_Å³": 10.3, "estimated_change_at_a_relaxed_volume_eV": -0.11, "host's_largest_move_Å": "Ru 0.51", "without_the_guest": "the glass relaxes back", "atoms_near": "Ru 1.31 -0.05 -1.27; Ru -1.23 -0.73 1.22; Ru 0.32 1.54 1.27; Ru -1.24 1.44 -0.92; Ru 0.74 -2.48 -0.11; Ta -1.88 -1.32 -1.55; Ta 1.80 -0.89 1.93; Ru 1.19 2.80 -0.86; Ta -2.69 1.24 1.37; Ru -0.33 -0.15 -3.31"}, "total_energies_over_the_lowest_site's_on_the_searches'_settings_eV": {"an_even_sample_of_the_places": [["4 Ru, 2 Ta", 0.88], ["3 Ru, 2 Ta", 1.18], ["2 Ru, 3 Ta", 1.55], ["4 Ru, 1 Ta", 1.84], ["4 Ru, 2 Ta", 2.1], ["1 N, 3 Ru, 3 Ta", 2.5], ["1 N, 2 Ru, 3 Ta", 2.41], ["1 N, 2 Ru, 3 Ta", 2.66], ["1 N, 3 Ru, 2 Ta", 3.13], ["1 N, 4 Ta", 4.17]], "one_period_of_the_chain": [{"from": "5 Ru, 1 Ta", "site_eV": 1.26, "jump_Å": 2.4, "through": "4 Ru, 1 Ta", "converged_saddle_eV": 1.85}, {"from": "4 Ru, 2 Ta", "site_eV": 1.5, "jump_Å": 0.5, "through": "4 Ru, 2 Ta", "top_eV": 1.44}, {"from": "4 Ru, 2 Ta", "site_eV": 1.04, "jump_Å": 1.5, "through": "4 Ru, 1 Ta", "top_eV": 1.63}, {"from": "4 Ru, 1 Ta", "site_eV": 1.39, "jump_Å": 0.9, "saddle": "none on the potential"}, {"from": "4 Ru, 1 Ta", "site_eV": 1.25, "jump_Å": 2.2, "through": "4 Ru, 1 Ta", "top_eV": 1.66}, {"from": "4 Ru, 2 Ta", "site_eV": 0.63, "jump_Å": 2.8, "through": "3 Ru, 1 Ta", "top_eV": 1.98}, {"from": "4 Ru, 2 Ta", "site_eV": 0.88, "jump_Å": 1.6, "through": "2 Ru, 3 Ta", "converged_saddle_eV": 1.75}, {"from": "3 Ru, 3 Ta", "site_eV": 1.98, "jump_Å": 1.2, "through": "3 Ru, 2 Ta", "top_eV": 1.86}, {"from": "3 Ru, 3 Ta", "site_eV": 1.76, "jump_Å": 0.7, "through": "2 Ru, 3 Ta", "top_eV": 1.75}, {"from": "3 Ru, 3 Ta", "site_eV": 1.61, "jump_Å": 0.9, "through": "3 Ru, 2 Ta", "top_eV": 1.8}, {"from": "3 Ru, 2 Ta", "site_eV": 1.78, "jump_Å": 2.4, "through": "3 Ru, 2 Ta", "top_eV": 1.9}, {"from": "4 Ru, 2 Ta", "site_eV": 0.18, "jump_Å": 2.1, "through": "3 Ru, 2 Ta", "top_eV": 0.89}, {"from": "4 Ru, 3 Ta", "site_eV": 0.48, "jump_Å": 1.7, "through": "2 Ru, 2 Ta", "top_eV": 1.44}, {"from": "3 Ru, 3 Ta", "site_eV": 0.87, "jump_Å": 2.7, "through": "2 Ru, 2 Ta", "top_eV": 1.58}, {"from": "2 Ru, 4 Ta", "site_eV": 0.2, "jump_Å": 1.8, "through": "1 Ru, 3 Ta", "top_eV": 1.26}, {"from": "2 Ru, 3 Ta", "site_eV": 0.72, "jump_Å": 1.2, "through": "2 Ru, 3 Ta", "top_eV": 1.71}, {"from": "3 Ru, 3 Ta", "site_eV": 1.64, "jump_Å": 0.9, "through": "3 Ru, 3 Ta", "top_eV": 1.89}, {"from": "4 Ru, 2 Ta", "site_eV": 1.78, "jump_Å": 1.6, "through": "3 Ru, 2 Ta", "top_eV": 1.85}, {"from": "4 Ru, 2 Ta", "site_eV": 0.98, "jump_Å": 3.0, "through": "3 Ru, 1 Ta", "rough_path's_top_eV": 2.04}, {"from": "4 Ru, 2 Ta", "site_eV": 0.55, "jump_Å": 1.3, "through": "3 Ru, 2 Ta", "top_eV": 1.5}]}}}}, "doubts": ["Some of these results are doubtful; see the notes after them."], "notes_on_the_results": {"doubts": ["In cell 2, the guest at another site set off a fall of the glass's own, of 0.57 eV in r²SCAN on the searches' settings, so this cell isn't fully settled. Counted from that lower glass, the site was less deep. That glass's own saddles weren't calculated, so the activation energies are unsure by about as much as the fall."]}, "run_times": ["r²SCAN relaxation of the glass alone, in VASP, 3 runs (108 atoms): 524 to 730 s each on 16 vCPUs (AMD EPYC, Intel Xeon).", "a map of the guest's sites and hops on the learned potential PET-MAD-S 1.6, 3 runs (109 atoms): 2,232 to 5,806 s each on 32 vCPUs (AMD EPYC).", "r²SCAN single points, relaxations and vibrations at the guest's sites, in VASP, 6 runs (109 atoms): 1,033 to 4,546 s each on 32 vCPUs (AMD EPYC, Intel Xeon).", "final r²SCAN single point without spin, in VASP, 9 runs (108 to 109 atoms): 981 to 1,645 s each on 32 vCPUs (AMD EPYC, Intel Xeon).", "final r²SCAN single point with spin, in VASP, 3 runs (108 atoms): 2,954 to 3,431 s each on 32 vCPUs (AMD EPYC, Intel Xeon).", "r²SCAN single points with and without spin, in VASP, 6 runs (109 atoms): 684 to 1,086 s each on 16 vCPUs (AMD EPYC, Intel Xeon).", "final PBEsol single point without spin, in VASP, 9 runs (108 to 109 atoms): 413 to 706 s each on 32 vCPUs (AMD EPYC, Intel Xeon).", "final RPBE single point without spin, in VASP, 9 runs (108 to 109 atoms): 526 to 875 s each on 32 vCPUs (AMD EPYC, Intel Xeon).", "r²SCAN relaxation of the glass with its guest taken out, in VASP, 9 runs (108 atoms): 634 to 993 s each on 16 vCPUs (AMD EPYC, Intel Xeon).", "r²SCAN single points, saddles and vibrations along the guest's chains of hops, in VASP, 3 runs (109 atoms): 6,584 to 9,609 s each on 32 vCPUs (AMD EPYC, Intel Xeon).", "the guest in the host's atoms' places, on the learned potential PET-MAD-S 1.6, 3 runs (109 atoms): 962 to 1,364 s each on 32 vCPUs (AMD EPYC, Intel Xeon).", "r²SCAN single points of the guest's gas or crystal, in VASP (2 atoms): 66 s on 16 vCPUs (AMD EPYC).", "PBEsol single points of the guest's gas or crystal, in VASP (2 atoms): 42 s on 16 vCPUs (AMD EPYC).", "RPBE single points of the guest's gas or crystal, in VASP (2 atoms): 51 s on 16 vCPUs (AMD EPYC)."]}